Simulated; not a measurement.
{"formula": "ZnO", "space_group": "P4_2/mnm", "property": "band gap", "method": {"name": "HSE06, without phonons or spin–orbit coupling, but for the values that name the coupling", "program": "dft", "known_error": "In our tests on 31 oxides and halides of Zn, Cd, Ga, In, Ge, Sn or Sb, HSE06's gap was nearly always narrower than the measured one, by 0.55 eV on average."}, "caution": "The crystal's structure or ground state is in some doubt; see the notes after the results.", "structure": {"cell": {"a": 5.513, "c": 3.249}, "sites": [["Zn", "4f", 0.1817, 0.1817, 0], ["O", "4g", 0.1826, 0.8174, 0]], "relaxed_in": "r²SCAN", "starting_structure": "a calculated one from the Open Quantum Materials Database"}, "values": {"band_gap_eV": 2.53, "gap_type": "direct", "valence_top_at": "Γ", "conduction_bottom_at": "Γ", "least_direct_gap_eV": 2.53, "band_gap_with_spin_orbit_eV": 2.52}, "measured": ["Measured on ZnO (phase not stated): band gap 3.37 eV (direct, bulk, approximate).", "Measured on ZnO (wurtzite, P63mc): band gap 3.37 eV (bulk).", "Measured on ZnO (hexagonal): band gap 3.3 eV (298 K, direct, approximate).", "Measured on ZnO (wurtzite, P63mc): band gap 3.4 eV (300 K).", "Measured on ZnO (P63mc): band gap 3.4 eV.", "Measured on ZnO (P63mc): band gap 3.2 eV (300 K)."], "ground_state": {"method": "r²SCAN", "program": "dft", "energy_above_hull_meV_per_atom": 33, "band_gap_eV": 1.21, "magnetic_order": "none"}, "notes_on_the_results": {"notes": ["The gap with spin–orbit coupling is HSE06's, less the 0.01 eV that the coupling takes from the gap in r²SCAN on this structure.", "The remaining notes are on the crystal's structure and ground state.", "The crystal lies 33 meV per atom above another structure of this formula, a measured one (COD 2300450) in space group P6_3mc."]}, "run_times": {"this_property": ["HSE06 single point with band energies (8 atoms, 225 k-points, bands at 1 k-point): 10 s on 16 vCPUs (AMD EPYC).", "r²SCAN+SOC single point with band energies (8 atoms, 80 k-points, with a search for the band edges over many further k-points): 5 s on 16 vCPUs (AMD EPYC).", "Together these used 4.0 vCPU-minutes.", "Of these, the runs added for a study of the band edges with spin–orbit coupling (methods run: r²SCAN+SOC) used 80 vCPU-seconds.", "A calculation may also rest on runs that weren't added for it."]}}